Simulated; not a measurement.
{"formula": "RbPdPSe4", "space_group": "I4/mcm", "property": "Bader charges", "method": {"name": "r²SCAN+rVV10, with Bader's analysis of the density", "program": "our DFT code", "known_error": "In our tests on over 100 crystals, our DFT code's and VASP's mean charges of an element differed by 0.01 e in the median, and by about 0.3 e at most, in perchlorates, where our DFT code's match a calculation with all the electrons."}, "notes": ["A Bader charge is not an oxidation state: in a salt it's usually smaller, and in an alloy it also counts how the atoms share the space.", "Our own script averages the atoms' charges, and gives any maximum of the density on a bond between two like atoms of a non-metal or metalloid to those atoms.", "The remaining notes are on the crystal's structure and ground state.", "The gap in r²SCAN+rVV10 is typically 20 to 30% too narrow, by our tests."], "structure": {"cell": {"a": 8.287, "c": 13.021}, "sites": [["Rb", "4a", 0, 0, 0.25], ["Pd", "4d", 0, 0.5, 0], ["P", "4b", 0, 0.5, 0.25], ["Se", "16l", 0.1421, 0.6421, 0.1377]], "relaxed_in": "r²SCAN+rVV10", "starting_structure": "a calculated one, made by putting other elements into a structure from the Materials Project or the Crystallography Open Database and relaxing it with the learned potential PET-OMat"}, "values": {"mean_charges_e": {"Rb": 0.82, "Pd": 0.2, "P": 0.52, "Se": -0.39}, "mean_basin_volumes_Å3": {"Rb": 27.6, "Pd": 25.0, "P": 15.2, "Se": 35.3}}, "ground_state": {"method": "r²SCAN+rVV10", "program": "our DFT code", "energy_above_hull_meV_per_atom": 15, "magnetic_order": "none"}, "notes_on_the_results": {"notes": ["The basins leave out 7% of the cell, where the density is under 0.001 electrons per bohr³."]}, "run_times": {"this_property": ["Our DFT code, r²SCAN+rVV10 single point with Bader charges (14 atoms, 5×5×5 k-mesh): 58 s on 4 vCPUs (Intel Xeon)."]}}